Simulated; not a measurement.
{"formula": "Sr3BiN", "space_group": "Pm-3m", "property": "point defect", "of": {"defect": "Bi vacancy"}, "method": {"name": "r²SCAN+rVV10 supercell at one k-point, searched from several starting structures in PBEsol, corrected for its size, and set against HSE06's band edges", "program": "VASP 6.6.1, with our DFT code for the band edges and the permittivity, and pydefect 0.10.1 for the correction", "known_error": "Seven anion vacancies' levels were 0.6 eV from measured ones on average; formation energies were 0.5 eV off for Schottky and Frenkel pairs, nearly all in halides, and a like calculation of neutral oxygen vacancies was 0.8 eV off."}, "notes": ["Charges from +3 to +1 were calculated, in a supercell of 50 atoms whose images lie 11.6 Å apart. There, at one mean-value k-point, away from Γ, VASP relaxed five defect structures with PBEsol, and then, with r²SCAN+rVV10, the best at each charge that the defect held. A relaxation stops, often at its first step in the second functional, once it is predicted to gain under 4 meV more in the first or 8 meV in the second, and that gain is counted. One that runs out of steps may have up to 50 meV left. The size correction (after Kumagai and Oba) uses a static permittivity of 28.", "The remaining notes are on the crystal's structure and ground state.", "The ground state's two gaps alone don't show whether spin–orbit coupling has inverted the bands.", "Without spin–orbit coupling, the gap in r²SCAN+rVV10 of a compound of Pb, Bi or Po can be far wider than the real one, as it is in PbTe and Bi₂Te₃.", "With spin–orbit coupling a gap in r²SCAN+rVV10 is usually too narrow, unless the bands are inverted, so it needn't be nearer the real one than the gap without."], "caution": "Some of these results are doubtful; see the notes after them.", "structure": {"cell": {"a": 5.199}, "sites": [["Sr", "3c", 0, 0.5, 0.5], ["Bi", "1a", 0, 0, 0], ["N", "1b", 0.5, 0.5, 0.5]], "relaxed_in": "r²SCAN+rVV10", "starting_structure": "a calculated one from the Materials Project"}, "values": {"host_band_gap_eV": 0.92, "stable_charges": [2, 1, 0], "further_charges_may_be_stable": true, "transition_levels": [{"charges": "+2/+1", "above_valence_band_eV": 0.18, "below_conduction_band_eV": 0.74}, {"charges": "+1/0", "above_valence_band_eV": 0.92, "below_conduction_band_eV": 0.01, "kind": "shallow donor"}], "formation_energy_with_fermi_level_at_valence_band_top_eV": {"+2": -0.1, "+1": 0.07, "0": 0.99}, "formation_energy_with_fermi_level_in_mid_gap_eV": 0.53, "growth_for_these_energies": {"favours_the_defect": "most", "chemical_potentials_from_elements_at_0_K_eV": {"Bi": -3.38}, "in_equilibrium_with": ["elemental Sr", "solid Sr₂N from the Materials Project"]}, "opposite_growth": {"chemical_potentials_from_elements_at_0_K_eV": {"Bi": -1.09}, "in_equilibrium_with": ["N₂ gas at 1000 K and 1 bar", "solid Sr₄Bi₃ (structure by analogy)"], "adds_to_formation_energy_eV": 2.29}, "unpaired_electrons": {"+2": 1, "+1": 0}, "capture_of_a_carrier": {"charge_before": 2, "captures": "electron", "zero_phonon_line_eV": 0.74, "relaxation_energy_eV": 0.29, "mean_phonon_energy_meV": 29, "huang_rhys_factor": 10.1, "classical_barrier_to_nonradiative_capture_eV": 0.18, "emission_peak_if_radiative_eV": 0.45, "emission_width_at_300_K_eV": 0.3}}, "ground_state": {"method": "r²SCAN+rVV10", "program": "our DFT code", "energy_above_hull_meV_per_atom": 0, "magnetic_order": "none"}, "notes_on_the_results": {"notes": ["Aligned by the mean electrostatic potential, HSE06's valence-band top lies 0.35 eV below r²SCAN+rVV10's, and its conduction-band bottom 0.08 eV above r²SCAN+rVV10's, whose gap is 0.49 eV with the supercell's settings. These values leave out spin–orbit coupling, which narrows the ground state's gap by 0.21 eV. Unless it is said below, a deep level stays put while those edges move, so its depth changes by that edge's shift.", "The level (+1/0) is shallow: no supercell had that charge, and a hydrogen-like model with a calculated band mass of 0.32 free-electron masses binds it by under 0.01 eV.", "At a charge of +2, with one unpaired electron, its 12 nearest Sr (at first 3.68 Å away) move about 0.1 Å outwards. At a charge of +1, its 12 nearest Sr (at first 3.68 Å away) move about 0.05 Å outwards.", "At a charge of +2 the defect can capture an electron from the conduction-band bottom, which frees 0.74 eV. The atoms then move, by 1.9 amu^½ Å in mass-weighted distance, and give 0.29 eV to phonons, so the emission peaks at 0.45 eV. Of that relaxation, 0.15 eV is the correction for the cell's size, mostly for the ions' polarisation beyond it. The motion and its forces are only those within the cell. By the forces that set off that motion, the phonons' mean energy is 29 meV, and so the Huang–Rhys factor is 10. That makes the band 0.22 eV wide at half its height in the cold, and 0.30 eV at 300 K. The two states' parabolas cross 0.18 eV up, which is the classical barrier to capture without light. Any error in HSE06's gap passes into these energies. Stiff modes rule the phonons' mean energy, so the Huang–Rhys factor is a lower bound. In our tests in GaN, this method's emission peaks were 0.15 to 0.9 eV too low.", "No run was made at a charge of 0, so a deeper state there isn't ruled out. No run was made at a negative charge, since the search stops where PBEsol shows no level of the defect's own for more electrons, so such a state isn't ruled out. That near the valence-band top, and at so high a charge, (+2/+1) may not lie in the gap at all, given the error of the correction for the cell's size.", "These numbers aren't settled, and are only for information. With the Fermi level at the valence-band top, the formation energy came out at 0.94 eV at a charge of +3.", "N₂ is taken as no richer than at 1000 K and 1 bar, and all else is at 0 K. With the Fermi level less than 0.05 eV above the valence-band top its energy is below zero, so it would form until it had pushed the Fermi level back.", "The level (+2/+1) lies inside r²SCAN's own valence band, and would leave the gap if it moved with that edge to HSE06's.", "The remaining notes are on the crystal's structure and ground state.", "Learned potentials relaxed some other structures of this formula and put them higher, and DFT didn't calculate them, so one may still be lower."]}, "run_times": {"this_property": ["Our DFT code, r²SCAN single point, 2 runs (5 atoms): 5 s (54 k-points) and 6 s (256 k-points) on 4 vCPUs (AMD EPYC).", "Our DFT code, r²SCAN single point with band energies, 3 runs (5 atoms): from 5 s (256 k-points, bands at 2 k-points) to 10 s (256 k-points, bands at 44 k-points) on 4 vCPUs (AMD EPYC), summing to 21 s.", "Our DFT code, HSE06 single point (5 atoms, 108 k-points): 14 s on 16 vCPUs (AMD EPYC).", "Our DFT code, r²SCAN DFPT Γ-point phonons, permittivity and Born charges with their ground state (5 atoms, 256 k-points, 2,048-point k-mesh for the density and further k-points of its own for the field's response): 26 s on 16 vCPUs (AMD EPYC).", "pydefect, finite-size charge corrections, 10 runs: 2 s each on 4 vCPUs (Intel Xeon), summing to 20 s.", "Its runs, timed or not, include those on the perfect crystal, and any on an element, but not those behind its hull of competing phases."]}}